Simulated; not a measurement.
{"title": "COF₂ breaking its C–F bond, on bare diamond(100), with symmetric dimers (2×1)", "sort": "an etchant's dissociation", "process": "chemical etching, by neutral molecules or atoms in a vacuum, with no ions, light or solvent", "equation": "the surface + COF₂(g) → COF (on 1 C) + F (on 1 C)", "notation": "A star marks an atom that is bound to the rest of the solid, a dot a dangling bond, and (g) one molecule or atom in the gas.", "surface": "bare diamond(100), with symmetric dimers (2×1).", "molecules": ["COF₂, carbonyl fluoride"], "series": [{"series": "A molecule breaks one of its bonds on a bare surface (the surface: bare diamond(100), with symmetric dimers (2×1))", "what_changes": "the etchant", "here": "COF₂"}, {"series": "A molecule breaks one of its bonds on a bare surface (the etchant: COF₂)", "what_changes": "the surface and its site", "here": "bare diamond(100), with symmetric dimers (2×1)"}], "method": {"slab": "The slab was cut from the bulk crystal, with 8 atomic layers and a back of H-ended dimers. The lowest 3 layers and their H are held. For this record DFT relaxed all but the 64 held atoms of the slab's 144 (C₁₂₈H₁₆), in a periodic cell of 10.06 by 10.06 Å at 90° (1.01 nm²) that is 25 Å high. The cell's sides and the held atoms' places were set beforehand, with our DFT code, another plane-wave PAW code.", "dft": "Plane-wave PAW DFT in VASP 6.6.1, with a cutoff of 500 eV, a 2×2 mesh of k-points shifted from Γ by 0.5 and 0.5 of a step, Gaussian smearing of 0.01 eV and a dipole correction. Each gas is one molecule in a box, at the same cutoff. The PAW datasets are VASP's C_GW_new, F_GW_new, H_GW and O_GW_new, whose projectors are applied in real space on slabs. Structures were converged on r²SCAN+rVV10's own forces, to 0.03 eV/Å unless a doubt says otherwise, by our optimiser, in which a learned potential only chooses the next point. Each energy is then a single point from a fresh start, with its total moment held at a whole number. Where a closed shell on a slab had orbitals that polarise easily, or a narrow gap, a start with opposed moments was tried too, and a triplet if that won, if the gap was narrow or, in r²SCAN+rVV10, if one atom had filled and empty levels close together. A molecule with a small gap was tried at other total moments. Other methods began from r²SCAN+rVV10's moments, and on a slab kept an open shell's total. The lowest state is given, and that search can miss a lower one. The values in HSE06-D3(BJ), rev-vdW-DF2 and RPBE are such single points on r²SCAN+rVV10's structures, and not those methods' own minima or saddles. RPBE has no dispersion term, so can put a state that dispersion binds, as it does a large adsorbed molecule, far too high. Short launches in RPBE start each run, seed its spins, and print the charges of r²SCAN+rVV10's orbitals, which they then hold still. Their energies and forces, of which VASP can warn, aren't used. HSE06's exact exchange is on VASP's coarser grid (PRECFOCK = Fast), which by an estimate puts about 1% of such cases off by 0.02 to 0.05 eV, or over 10% of a small value.", "search": "Paths were searched with the potential PET-MAD (PET-MAD-S 1.6, learned from r²SCAN without spin), with D3(BJ) added. From 5 choices of reacting atoms it relaxed 290 poses with the bonds half made, tried to climb from 49 of them to saddles, and drove the bonds from 30 other starts, and found 7 paths, repeats included. The choices were of these sorts: with only F drawn to C; with F drawn to C and C to C. One of the lowest paths was then tried in DFT. A path, or another reaction altogether, may exist. Beside those counts, a second search from 40 new starts, with another learned potential, offered DFT no further path.", "zero_point_terms": "They are harmonic, from the vibrations of 10 atoms at and around the reacting bonds, with all the others held. DFT's are from central differences of 0.03 Å, which soften the turning of an X–H, so that a free H₂'s or HF's reads up to about 200i cm⁻¹. "}, "known_errors": ["This sort of step hasn't been checked against measurements. Where 17 saddles from the same search were set against experiments, mostly for small molecules on silicon and metals, r²SCAN+rVV10's energy from the gas was off by 0.38 eV on average (70% of their mean size), and too low in 16. These checks, and any counts of repeated searches, are from calculations in our DFT code, another code. The quickest 26 of 28 steps that were searched afresh in both codes had the same sort of outcome, though in one a search found only a part of the path. Their r²SCAN+rVV10 barriers and other energies differed by a mean 0.018 eV (under 2%), and by at most 0.05 eV but for two reaction energies (0.13 and 0.28 eV), whose searches probably found different products. The other 2 weren't compared.", "In a random 44 steps with a whole barrier, a harder search from another seed moved that by a mean 0.04 eV (3%), and lowered no highest saddle by over 0.05 eV, but in two it found only a barrier 0.3 or 0.5 eV (5 or 48%) higher. Of eight with a partial or stray path, it lowered one by 1.05 eV (75% of those barriers' mean). Of 11 with no barrier, it gave a saddle in one. ", "Energies are electronic ones, extrapolated to no smearing, with no zero-point, thermal or entropy terms and no spin–orbit coupling. They hold for this slab and coverage, and the slab's size wasn't varied for this case."], "doubts": ["Some of these results are doubtful; see the notes after them."], "reacting_bonds": {"mechanism_searched": "One C–F bond parts. The halves were drawn towards open atoms of the surface, but are free to end anywhere, or to part further.", "where_the_product's_search_began": "with F drawn to C and C to C", "bonds_to_break": ["F147–C145"], "pairs_that_the_search_drew_together": ["C113–F147", "C116–C145"]}, "outcome": "No path for this step was found, so the barrier is unknown. The search ended thus: “It reacted in another way first.” The product is the lowest that a separate search with the potential found, relaxed by DFT.", "values": [{"quantity": "barrier", "definition": "No path was found.", "eV": null}, {"quantity": "adsorption energy", "definition": "The energy of the adsorbed complex less that of the reactants apart. It's negative where the gas binds, before it reacts. Only places near the reacting sites were searched.", "eV": {"r²SCAN+rVV10": -0.3, "HSE06-D3(BJ)": -0.2, "rev-vdW-DF2": -0.23, "RPBE": 0.18}, "agreement": "The slab's 3 methods with dispersion agree on the sign, and span 0.10 eV, or 33% of r²SCAN+rVV10's value. RPBE, without dispersion, has the opposite sign to r²SCAN+rVV10.", "zero_point_term_to_add_eV": {"r²SCAN+rVV10": 0.01}}, {"quantity": "reaction energy", "definition": "The energy of the surface after the step less that of the reactants apart. It's negative where the step releases energy.", "eV": {"r²SCAN+rVV10": -3.4, "HSE06-D3(BJ)": -3.35, "rev-vdW-DF2": -3.19, "RPBE": -2.42}, "agreement": "The slab's 3 methods with dispersion agree on the sign, and span 0.21 eV, or 6% of r²SCAN+rVV10's value. RPBE, without dispersion, has the same sign as r²SCAN+rVV10.", "zero_point_term_to_add_eV": {"r²SCAN+rVV10": 0.08}}], "notes": ["In rev-vdW-DF2 the atoms' moments differ much from r²SCAN+rVV10's in the surface before the step, the adsorbed complex and the surface after the step.", "In RPBE the atoms' moments differ much from r²SCAN+rVV10's in the surface before the step, the adsorbed complex and the surface after the step."], "states": {"about": "All of these are r²SCAN+rVV10's, unless a key names another method. An atom's number is its place in the cell, and a bonded neighbour is any atom within about 1.3 times the sum of the covalent radii, which at a saddle can be a mere contact. Energies count from the surface before the step, with any arriving gas far away. Stiff vibrations are the harmonic ones above 1300 cm⁻¹, of the atoms around the reacting bonds alone. An atom's moment is that within its Voronoi cell. A slab's gap and edges are those of the whole thin slab at its k-points, surface states and underside included, so they aren't the material's own. Those points omit Γ, so they can overstate even the slab's gap, and serve only to compare states. Where a molecule has no bound empty level, its LUMO is a state of its box. The dipole is the whole cell's, and is positive where its positive end is on top. Bader's charges are from VASP's smooth valence density, in basins that critic2 found, and in tests lay up to 0.23 e from those of our DFT code (about 6% of Si's, and 10% of H's). ", "in_order": [{"state": "the surface before the step", "is": "a minimum", "bonded_neighbours_Å": {"C113": "C116 1.39, C102 1.51, C98 1.51", "C116": "C113 1.39, C97 1.51, C101 1.51"}, "bader_charges_e": {"C113": -0.01, "C116": -0.08}, "moments_muB": {"cell": 0.0, "C128": -0.36, "C125": 0.36, "C122": 0.35, "C127": -0.35}, "gap_eV": {"r²SCAN+rVV10": 1.83, "HSE06-D3(BJ)": 2.64}, "band_edges_from_the_vacuum_eV": {"r²SCAN+rVV10": {"highest_filled": -5.95, "lowest_empty": -4.12}, "HSE06-D3(BJ)": {"highest_filled": -6.36, "lowest_empty": -3.73}}, "dipole_e_Å": -1.47}, {"state": "the arriving gas", "is": "a molecule of COF₂", "lengths_Å": {"F147–C145": 1.32}, "stiff_vibrations_per_cm": [1967], "bonded_neighbours_Å": {"C145": "O146 1.17, F147 1.32, F148 1.32", "F147": "C145 1.32"}, "bader_charges_e": {"C145": 2.46, "F147": -0.65}, "homo_lumo_gap_eV": {"r²SCAN+rVV10": 7.49, "HSE06-D3(BJ)": 9.05}}, {"state": "the adsorbed complex", "is": "a minimum off the path, the lowest that was found with the gas whole, which may lie at another site", "energy_eV": -0.3, "lengths_Å": {"F147–C145": 1.32, "C145–C117": 2.98, "F147–C117": 3.11}, "stiff_vibrations_per_cm": [1939], "bonded_neighbours_Å": {"C117": "C120 1.39, C106 1.51, C102 1.51", "C145": "O146 1.18, F148 1.31, F147 1.32", "F147": "C145 1.32"}, "bader_charges_e": {"C117": -0.02, "C145": 2.46, "F147": -0.66, "sum over the atoms from the gas": -0.04}, "moments_muB": {"cell": 0.0, "C128": 0.36, "C125": -0.36, "C115": 0.35, "C114": -0.35}, "gap_eV": {"r²SCAN+rVV10": 1.73, "HSE06-D3(BJ)": 2.55}, "dipole_e_Å": -1.38}, {"state": "the surface after the step", "is": "a minimum", "energy_eV": -3.4, "lengths_Å": {"F147–C145": 2.8, "C113–F147": 1.37, "C116–C145": 1.51}, "stiff_vibrations_per_cm": [1864], "bonded_neighbours_Å": {"C113": "F147 1.37, C98 1.52, C102 1.52, C116 1.64", "C116": "C145 1.51, C101 1.53, C97 1.54, C113 1.64", "C145": "O146 1.19, F148 1.34, C116 1.51", "F147": "C113 1.37"}, "bader_charges_e": {"C113": 0.63, "C116": 0.02, "C145": 1.69, "F147": -0.67, "sum over the atoms from the gas": -0.78}, "moments_muB": {"cell": 0.0, "C121": -0.38, "C124": 0.38, "C118": -0.36, "C119": 0.36}, "gap_eV": {"r²SCAN+rVV10": 1.9, "HSE06-D3(BJ)": 2.69}, "band_edges_from_the_vacuum_eV": {"r²SCAN+rVV10": {"highest_filled": -6.32, "lowest_empty": -4.42}, "HSE06-D3(BJ)": {"highest_filled": -6.76, "lowest_empty": -4.08}}, "dipole_e_Å": -1.7}]}, "structures": {"about": "Positions in Å of the reacting groups and the atoms that hold them, with the vacuum along +z. The minima and saddles are r²SCAN+rVV10's. The slab is periodic in its plane, so two bonded atoms may be printed a cell apart.", "the surface before the step": "C97 6.29 6.41 12.33; C98 6.29 8.74 12.35; C101 8.81 6.41 12.33; C102 8.80 8.74 12.35; C113 7.55 8.26 13.03; C116 7.55 6.87 13.01", "the surface after the step": "C97 6.30 6.41 12.32; C98 6.30 8.74 12.34; C101 8.79 6.41 12.31; C102 8.79 8.74 12.33; C113 7.55 8.39 13.14; C116 7.56 6.75 13.15; C145 7.63 6.15 14.53; O146 8.51 5.48 14.96; F147 7.55 8.94 14.39; F148 6.56 6.45 15.27"}, "notes_on_the_results": {"doubts": ["In r²SCAN+rVV10 this slab is slightly lower with weak magnetic moments, which may be an artefact of the functional."]}, "run_times": ["search for the step's paths with the learned potential PET-MAD and D3(BJ), 2 runs (148 atoms): 4,907 to 6,771 s each on 16 vCPUs (AMD EPYC).", "starts for a second search with the learned potential PET-MAD and D3(BJ), 2 runs (148 atoms): 230 to 398 s each on 8 vCPUs (AMD EPYC, Intel Xeon).", "searches for saddles and their ends with a learned potential, and not DFT, 2 runs (148 atoms): 123 to 146 s each on one shared H100.", "r²SCAN+rVV10 relaxation in VASP, with the learned potential PET-MAD choosing the steps, 9 runs (144 to 148 atoms): 421 to 8,336 s each on 32 vCPUs (AMD EPYC, Intel Xeon).", "r²SCAN+rVV10 single point in VASP, after a rough start in RPBE, 9 runs (144 to 148 atoms): 1,417 to 5,150 s each on 32 vCPUs (AMD EPYC).", "r²SCAN+rVV10 relaxation of a molecule in VASP, with the learned potential PET-MAD choosing the steps (4 atoms): 619 s on 8 vCPUs (AMD EPYC).", "r²SCAN+rVV10 single point of a molecule in VASP, after a rough start in RPBE (4 atoms): 80 s on 8 vCPUs (AMD EPYC).", "r²SCAN+rVV10 search for saddles and their ends in VASP, with the learned potential PET-MAD choosing the steps, 2 runs (148 atoms): 22,651 to 74,416 s each on 32 vCPUs (AMD EPYC).", "search for the lowest product with the learned potential PET-MAD and D3(BJ) (148 atoms): 450 s on 16 vCPUs (AMD EPYC).", "rev-vdW-DF2 single point of a molecule in VASP, after a rough start in RPBE (4 atoms): 43 s on 8 vCPUs (AMD EPYC).", "RPBE single point of a molecule in VASP, after a rough start in RPBE (4 atoms): 26 s on 8 vCPUs (AMD EPYC).", "HSE06-D3(BJ) single point of a molecule in VASP, after a rough start in RPBE (4 atoms): 36 s on 8 vCPUs (AMD EPYC).", "rev-vdW-DF2 single point in VASP, after a rough start in RPBE, 4 runs (144 to 148 atoms): 961 to 1,094 s each on 32 vCPUs (AMD EPYC, Intel Xeon).", "RPBE single point in VASP, after a rough start in RPBE, 4 runs (144 to 148 atoms): 734 to 1,033 s each on 32 vCPUs (AMD EPYC, Intel Xeon).", "HSE06-D3(BJ) single point in VASP, after a rough start in RPBE, 4 runs (144 to 148 atoms): 5,259 to 9,560 s each on 32 vCPUs (AMD EPYC, Intel Xeon).", "r²SCAN+rVV10 force constants by finite differences in VASP, 4 runs (144 to 148 atoms): 7,249 to 14,371 s each on 32 vCPUs (AMD EPYC, Intel Xeon).", "r²SCAN+rVV10 force constants by finite differences in VASP (4 atoms): 555 s on 8 vCPUs (AMD EPYC)."]}